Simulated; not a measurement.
{"formula": "Ra2PoF8", "space_group": "Imm2", "property": "refractive index and optical absorption", "method": {"name": "r²SCAN by independent particles, moved to HSE06's gap, without excitons, local fields, phonons or spin–orbit coupling", "program": "dft", "known_error": "In our tests on 54 crystals with direct gaps over 1.2 eV, it missed the refractive index measured below the gap by 3% on average, while Abbe numbers were about a quarter too high, and absorption near the edge was often only half the measured."}, "notes": ["If p, d or f levels of Po form a band edge, spin–orbit coupling mixes them, which can brighten a weak or forbidden transition, though not one that parity forbids.", "The onsets share the error of HSE06's gap. We have no test against measurement on compounds of Po or At, and in our tests on 56 of Tl, Pb or Bi, HSE06 without spin–orbit coupling missed the measured gap by 0.5 eV on average, and was usually too wide.", "Coordinates of k are in the reciprocal axes of the conventional cell.", "The remaining notes are on the crystal's structure and ground state.", "Nearly all the compounds of Po and Ra from which the hull is built are copies of like elements' compounds, so a missing competing phase is likelier than usual.", "Without spin–orbit coupling, the gap in r²SCAN of a compound of Pb, Bi or Po can be far wider than the real one, as it is in PbTe and Bi₂Te₃.", "With spin–orbit coupling a gap in r²SCAN is usually too narrow, so it needn't be nearer the real one than the gap without."], "caution": "Some of these results are doubtful; see the notes after them.", "values": {"refractive_index_at_long_wavelengths": 1.69, "electronic_permittivity": 2.84, "refractive_index_at_589_nm": 1.7, "refractive_index_at_589_nm_by_polarisation": {"along a": 1.71, "along b": 1.73, "along c": 1.67}, "birefringence_at_long_wavelengths": 0.052, "birefringence_at_589_nm": 0.055, "abbe_number": 55, "onset_of_direct_absorption_at_1_per_μm_eV": 6.65, "onset_above_band_gap_eV": 0.19, "onset_of_direct_absorption_at_10_per_μm_eV": 6.67, "direct_absorption_at_589_nm_per_μm": 0, "efficiency_of_an_ideal_solar_cell_0.5_μm_thick_by_direct_absorption_percent": 0.0}, "structure": {"cell": {"a": 6.073, "b": 12.358, "c": 4.729}, "sites": [["Ra", "4d", 0, 0.3167, 0], ["Po", "2a", 0, 0, 0.1881], ["F", "4c", 0.2582, 0, 0.4897], ["F", "4d", 0, 0.1649, 0.4363], ["F", "8e", 0.2446, 0.1211, 0.9965]], "relaxed_in": "r²SCAN", "starting_structure": "a guess, made by putting other elements into another crystal's structure, with its cell estimated from like compounds, by learned potentials and a fit to DFT's volumes"}, "ground_state": {"method": "r²SCAN", "program": "dft", "energy_above_hull_meV_per_atom": 2, "magnetic_order": "none"}, "notes_on_the_results": {"notes": ["Every transition is moved up by 0.99 eV, which makes the least direct gap 6.65 eV, as in HSE06. The band gap in HSE06 is 6.46 eV, and without phonons nothing is absorbed between the two.", "The transition across r²SCAN's least direct gap, at a point near k = (0, 1, 0.34), is weak: its Kane energy 2|p|²/m is 0.86 eV, as a mean over polarisations (0.00 along a, 0.00 along b and 2.6 along c). The first transition at that point whose mean Kane energy is 1 eV or more lies 1.18 eV higher. But absorption is strong just above that gap, so the transition across the least direct gap doesn't describe the edge.", "The polarisations' onsets lie close together: their spread, from where one reaches 1 per μm to where all do, is 0.07 eV.", "Up to 14 eV, the mean ε₂, smoothed by 0.1 eV, has 6 peaks, of which the lowest in energy and the most prominent are 1.6 at 6.8 eV, 3.9 at 7.9 eV, 4.0 at 8.4 eV and 2.9 at 9.5 eV.", "Spin–orbit coupling, which is left out, narrows the least direct gap by 1.45 eV, and may move the onsets by as much.", "The remaining notes are on the crystal's structure and ground state.", "The crystal's relaxation began in space group Cm with 11 atoms in the primitive cell, and ended within 0.03 Å of the higher symmetry of space group Imm2."]}, "run_times": {"this_property": ["HSE06 single point with band energies (11 atoms, 36 k-points, bands at 6 k-points): 35 s on 16 vCPUs (Intel Xeon).", "r²SCAN single point with independent-particle optics, 2 runs (11 atoms, 96 k-points): 53 s (1 k-point for the optics, 35 empty bands) and 15 min (50 empty bands, k·p interpolation between the k-points) on 4 vCPUs (Intel Xeon).", "Together these used 74 vCPU-minutes."]}}